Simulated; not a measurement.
{"fragment": "CH3O", "formula": "CH3O", "face": "Rh(211)", "about": "Part of a network of reactions for the thermal atomic layer deposition of Rh on itself. The slab was cut from the crystal at rev-vdW-DF2's lattice (a = 3.811 Å), and is 8.4 Å thick, with its lowest 50% of atoms held. It has (111) terraces three atoms wide, between (100) steps. In rev-vdW-DF2's tests of this slab with Cl, CO and an adatom, a finer k-mesh than the energies' moved an energy of adsorption by up to 0.02 eV (1.3%), a wider cell (where the site was the same) by 0.006 eV (0.4%), and more held layers by 0.03 eV (1.7%), where the percentages are of those energies' mean size. The clean slab has no moment in rev-vdW-DF2, but r²SCAN+rVV10 has a magnetic state that is 2 meV an atom lower, which isn't used.", "method": "Plane-wave PAW DFT. rev-vdW-DF2 made the structures and vibrations, from starts that learned potentials proposed, and r²SCAN+rVV10, optB88-vdW and RPBE are single points on those structures. optB88-vdW is close kin to rev-vdW-DF2, so their agreement shows little, and RPBE has no dispersion, so it binds large fragments too weakly. A star marks what is adsorbed. Each fragment is alone in its cell on a clean face, where a film that grows is crowded and rough. Energies are electronic, with no zero-point energy unless they say so. The slab is Rh72, with its lowest 36 atoms held, in a cell of 1.07 nm² by 25 Å, with a dipole correction. Its k-mesh is 2×2 shifted for structures and 3×3 for energies, which are extrapolated from a Gaussian smearing of 0.2 eV. Each energy had a search for lower electronic states. rev-vdW-DF2's also tested for a magnet, and the other methods have spin only where it found one. Free molecules and solids were relaxed in rev-vdW-DF2 too, in cells and meshes of their own, and each method has one cutoff for them and the slab. Atoms count as bonded within 1.22 times the sum of their covalent radii plus 0.1 Å, and hollows of different stacking aren't told apart. Wavenumbers are with the slab held still, so by the reduced mass the stretch of a bond to one of its atoms is too low, by up to about half where that atom is much the lighter.", "search": "The learned potential PET-MAD relaxed 40 starts, which were made by docking it at random sites. It then tried 16 changes to the lowest. Another learned potential relaxed 96 more starts. DFT relaxed 5 of the proposed structures.", "known_errors": ["Against 9 binding energies of H, O and small molecules on Ru, Rh and Ir, derived from measurements, the mean absolute error was 0.33 eV (29% of the mean size) in rev-vdW-DF2, 0.49 (43%) in r²SCAN+rVV10, 0.33 (29%) in optB88-vdW and 0.29 (25%) in RPBE. In rev-vdW-DF2, all of them were too strong. RPBE's error is mostly that of NH₃ and two alkanes, which it binds too weakly or not at all. In rev-vdW-DF2, 7 differences between them of over 0.2 eV (0.61 on average) were 25% off, and 100% had the right sign. So rev-vdW-DF2 missed our pass mark (0.2 eV and 25%, with differences under 50% off and 85% right in sign). Trends between faces are barely tested. No measured case had a halogen, a precursor or a large ligand, or was on Mo or a compound.", "A random 75 early fragments were searched again, about three times as hard and from another seed. In rev-vdW-DF2 that found a state over 0.1 eV lower (3% of a mean formation energy) in 6 of them, by at most 0.8 eV. The larger ones among them had had about 50 to 65 starts on PET-MAD, where later ones have 112."], "first_starts_that_became_something_else_on_PET-MAD": {"HCO* + 2 H*": 2}, "formation_energy_eV": {"reaction": "CH4(g) + H2O(g) → CH3O* + 1.5 H2(g)", "rev-vdW-DF2": 0.4, "r²SCAN+rVV10": 0.38, "optB88-vdW": 0.31, "RPBE": 1.11, "range": "0.80 eV, 145% of their mean size (0.09 eV without RPBE)", "signs": "agree"}, "in_rev-vdW-DF2": {"bonded": "O to 2 Rh", "bonds_to_the_slab_Å": {"O5–Rh(s)": [2.06, 2.06]}, "own_bonds_Å": {"C1–H2": 1.1, "C1–H3": 1.1, "C1–H4": 1.1, "C1–O5": 1.43}, "bader_charge_e": -0.4, "bader_charges_e": {"C1": 0.47, "H2": 0.03, "H3": 0.02, "H4": 0.03, "O5": -0.94}, "work_function_eV": {"clean": 5.15, "with_it": 4.91}, "d_band_centre_of_the_bonded_atoms_when_clean_eV": -1.6, "largest_move_of_a_slab_atom_Å": 0.05, "wavenumbers_cm-1": "67 121 128 201 336 360 965 1110 1122 1398 1417 1421 2889 2966 2994", "poses_and_their_eV_above_it_on_the_structures_mesh": [["O to 2 Rh", 0.0], ["O to 2 Rh", 0.07]], "structure_Å": "C1 0.00 0.00 2.32; H2 0.70 -0.56 2.96; H3 0.57 0.69 1.67; H4 -0.69 0.58 2.96; O5 -0.76 -0.94 1.55; Rh(s) -2.02 -0.33 0.05; Rh(s) 0.09 -2.05 0.04"}, "run_times": ["a search for a fragment's poses with the learned potential PET-MAD (77 atoms): 242 s on 16 vCPUs (Intel Xeon).", "relaxations with a learned potential, and not DFT (77 atoms): 23 s on one shared H100.", "rev-vdW-DF2 relaxation of a slab, 6 runs (72 to 77 atoms): 34 to 388 s each on 16 vCPUs (AMD EPYC, Intel Xeon).", "rev-vdW-DF2 single point on a slab, with a search for lower electronic states, 3 runs (72 to 77 atoms): 25 to 458 s each on 16 vCPUs (AMD EPYC, Intel Xeon).", "r²SCAN+rVV10 single point on a slab, with a search for lower electronic states, 2 runs (72 to 77 atoms): 122 to 528 s each on 16 vCPUs (AMD EPYC, Intel Xeon).", "optB88-vdW single point on a slab, with a search for lower electronic states, 2 runs (72 to 77 atoms): 38 to 210 s each on 16 vCPUs (AMD EPYC, Intel Xeon).", "RPBE single point on a slab, with a search for lower electronic states, 2 runs (72 to 77 atoms): 29 to 46 s each on 16 vCPUs (AMD EPYC).", "rev-vdW-DF2 force constants of an adsorbate by finite differences in the DFT code (77 atoms): 548 s on 16 vCPUs (AMD EPYC)."]}